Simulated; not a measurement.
{"formula": "Am2CmN3", "space_group": "P-3m1", "property": "magnetic ground state among collinear orders", "method": {"name": "r²SCAN", "program": "dft", "known_error": "On compounds of Ce, Yb and the actinides in our tests, it told rightly whether a magnet has a net moment or is an antiferromagnet in 29 of 41, and gave moments to 30 of 43 that have no magnetic order."}, "notes": ["The moments are spins alone, and a site's is that within a sphere whose radius is about 0.4 of its atom's shortest bond.", "A label such as N1 counts that element's sites, in the structure's order.", "The values with spin–orbit coupling rest on a further run, with no atom moved and the spins started along c. All the others leave it out.", "The polarisation is averaged over about 0.1 eV.", "Nearly all the compounds of Am and Cm from which the hull is built are copies of like elements' compounds, so a missing competing phase is likelier than usual.", "A partly filled 5f shell has several states in r²SCAN, and a calculation can end in one that is up to 0.1 eV per atom above the lowest, with another gap and another ranking of the magnetic orders. In our tests, r²SCAN's volumes for metals with moments on americium ran from 4 to 15% too large. In our tests against measurement, r²SCAN bound trivalent americium too weakly, by about 0.8 eV for each Am atom, and tetravalent by 0.4. So it can make americium divalent where it really isn't.", "The moments on americium are the spins alone, without the orbital moment. In trivalent americium, the usual kind, the orbital moment cancels the spin, so americium may really have no moment.", "The fillings of the 5f orbitals in these states weren't compared, so some of the difference between them may not be a coupling of the spins.", "r²SCAN can give a metal moments that are too large, or that the real one lacks, and can choose the wrong order."], "caution": "Some of these results are doubtful; see the notes after them.", "structure": {"cell": {"a": 3.545, "c": 8.671}, "sites": [["Am", "2d", "1/3", "2/3", 0.3335], ["Cm", "1a", 0, 0, 0], ["N", "1b", 0, 0, 0.5], ["N", "2d", "1/3", "2/3", 0.8328]], "relaxed_in": "r²SCAN", "starting_structure": "a guess, made by putting other elements into another crystal's structure, with its cell estimated from like compounds, by learned potentials and a fit to DFT's volumes"}, "values": {"magnetic_order": "ferromagnetic", "kind_of_order_is_decided_in_this_method": true, "net_moment_μB_per_formula_unit": 19.0, "magnetisation_T": 2.35, "site_moments_μB": {"Am": 5.62, "Cm": 6.49, "N1": -0.37, "N2": -0.28}, "spin_polarisation_at_fermi_level_percent": 100, "whole_band_gap_of_the_insulating_spin_eV": 1.45, "with_spin_orbit": {"sizes_of_spin_moments_μB": {"Am": 5.39, "Cm": 6.3, "N": 0.28}, "net_spin_moment_μB_per_formula_unit": 18.49}, "without_it_on_the_same_k_points": {"sizes_of_spin_moments_μB": {"Am": 5.62, "Cm": 6.49, "N": 0.31}, "net_spin_moment_μB_per_formula_unit": 19.0}, "list_of_orders": [{"order": "parallel spins", "energy_meV_per_magnetic_atom": 0}, {"order": "spins opposed in 1/3 of the Am–Am pairs at 3.54 Å, none of the Am–Cm pairs at 3.54 Å, all of the Am–Am pairs at 5.01 Å and none of the Am–Cm pairs at 5.01 Å", "energy_meV_per_magnetic_atom": 71}, {"order": "spins opposed in 1/6 of the Am–Am pairs at 3.54 Å, half of the Am–Cm pairs at 3.54 Å, half of the Am–Am pairs at 5.01 Å and half of the Am–Cm pairs at 5.01 Å", "energy_meV_per_magnetic_atom": 88}, {"order": "Am opposed to Cm (spins opposed in none of the Am–Am pairs at 3.54 Å, all of the Am–Cm pairs at 3.54 Å, none of the Am–Am pairs at 5.01 Å and all of the Am–Cm pairs at 5.01 Å)", "energy_meV_per_magnetic_atom": 97}, {"order": "spins opposed in 1/3 of the Am–Am pairs at 3.54 Å, all of the Am–Cm pairs at 3.54 Å, all of the Am–Am pairs at 5.01 Å and all of the Am–Cm pairs at 5.01 Å", "energy_meV_per_magnetic_atom": 165}]}, "ground_state": {"method": "r²SCAN", "program": "dft", "energy_above_hull_meV_per_atom": 5}, "notes_on_the_results": {"notes": ["By their coarse meshes of k-points, the list's energies can be several meV off.", "The pairs that N bridges at over 140° are Am–N–Am at 5.01 Å (180°); and Am–N–Cm at 5.01 Å (180°).", "This is the lowest state found from nine collinear starts. The list's distances and energies, per Am or Cm atom, are from rougher runs with fewer k-points, on the structure relaxed from parallel spins. With the two compared states relaxed and with the full k-points, the best other state lies 70 meV per Am or Cm atom higher. The list leaves out further states, from +159 up.", "It is a half-metal, with its gap in the minority spin. DFT can miss strong correlation in the 5f bands of americium, so the real states at the Fermi level may be quite different.", "Spin–orbit coupling takes the ground state's density of states at the Fermi level from 0.83 to 1.03 per eV per atom. So large a change may come from a sharp peak, and is then unreliable."]}}